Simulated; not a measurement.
{"material": "amorphous SiO₂/largely crystalline HfO₂ with an oxide layer of 75% Ta and 25% Gd", "family": "dipole layers between amorphous silica and largely crystalline hafnia", "design": {"dopant": "Gd", "codopant": "Ta", "share": 75}, "added_cations_1e14_per_cm2": {"Gd": 1.81, "Ta": 5.44}, "method": "Learned potentials made this structure. NEP89 quenched the two films, and PET-MAD relaxed them, and then, with every mass set to 25 u, melted the middle of the stack at 5000 K, held it at 3200 K for 4.5 ps, cooled it to 1400 K in 9 ps and then to 100 K, and relaxed it. r²SCAN in VASP at 420 eV (PAW, Γ point, dipole correction) then relaxed it for up to 12 steps, towards 0.12 eV/Å. Atoms tagged 0 stayed where the potentials put them, and those tagged 2 moved as one body. A threshold shift is the vacuum step of a blank, which is the same stack with a layer of HfO₂, less this stack's. The learned potential is poor for open 4f shells, so it melted Y in place of Gd, and only the DFT relaxation tells the two apart. There Gd is trivalent, with its 4f electrons held in the core, so their levels are left out of the gap. Our DFT code has no PAW file of Eu, Gd or Yb with 4f in the core, so VASP calculated these cells. The undoped ones are our DFT code's.", "check_against_measurements": "This method missed its check: for six elements, differences between mean shifts were 0.32 V off, where 0.25 was allowed and predicting no change gives 0.44. That supports a large change's direction, and not its size. The other quantities are unchecked. Measured with Gd alone, in other stacks: about −0.35 V from a cap of unknown dose, though +0.11 V without the gate's silicon overlayer (Caraveo-Frescas et al., Applied Physics Letters, 2012).", "limits": "There is no silicon channel, gate metal or fixed charge, and the layer was put at the interface by hand. The potentials have no explicit long-range electrostatics. PET-MAD's energies favour large dipoles more than r²SCAN's do, so it probably exaggerates differences between layers. The slab's free faces can set its gap. The melt's height is fixed by an assumed volume for each oxide, which the added thickness mostly repeats.", "note": "This is one small glass. Its step scatters from glass to glass by 0.6 to 1.2 V, depending on the layer, so only the mean of many is a prediction. A state's shares are of its weight inside VASP's PAW spheres, and another division would give other shares.", "zero_of_the_shifts": "The blank only adds HfO₂ to HfO₂, which should shift nothing, yet its vacuum step lies 0.26 ± 0.05 V from that of the stack with no layer, for an unknown cause. So the zero of these shifts is unsure by about that much, and those from the blank were mostly more negative than the measured ones. This layer's mean shift is negative from the blank and positive from the stack with no layer, so the calculation doesn't show which way it moves a threshold.", "threshold_shift_of_all_cells_V": {"mean": -0.2, "standard_error": 0.069, "cells": 125, "mean_from_the_stack_with_no_layer": 0.067}, "r2SCAN": {"vacuum_step_hafnia_less_silica_eV": -0.71, "slab_gap_eV": 3.99, "highest_filled_state_shares": {"O": 0.97, "Si": 0.01, "Hf": 0.0, "Ta": 0.0, "Gd": 0.02}, "lowest_empty_state_shares": {"O": 0.13, "Si": 0.01, "Hf": 0.05, "Ta": 0.81, "Gd": 0.0}, "threshold_shift_V": -0.883, "largest_force_left_eV_per_angstrom": 0.223, "dopants": {"Gd": {"effective_coordination_number": 4.23, "oxygen_bond_angstrom": 2.194, "share_of_its_oxygens_on_Si": 0.88, "share_of_its_oxygens_on_Hf": 0.25}, "Ta": {"effective_coordination_number": 5.09, "oxygen_bond_angstrom": 1.948, "share_of_its_oxygens_on_Si": 0.34, "share_of_its_oxygens_on_Hf": 0.52}}, "Si_O_Si_bridges": 40, "oxygens_on_one_Si": 16, "O_O_bonds": 0}, "structure_from_the_learned_potentials": {"cell_angstrom": [10.5, 10.5, 30.0], "elements": "O O O Si O O Si O O Si Si Si O O Si Si O Si O Si O Si Si Si O O Si O Si O O O Si Si O O Si O O Si O O Si O O O O O O O O O O Si O Si Si O O Si O O O O O O O O Si O O O O O O O Hf Hf Hf Hf Hf Hf O Hf O Hf O O O O Hf O Hf O O O Hf O O Hf O O O O O O Hf Hf O O O O Hf Hf O O O O O O O O O O Hf O O O O O Hf Hf Hf Hf O Hf O Hf O O O O O Hf Ta Ta O Gd O O O Gd O Ta O O O O O O Ta O O O Ta O O O O Ta", "tags": "10010000100000111011110111110010001010000100001011110011000110000111010121122221211111121222112222112211111121212121211121222121221122221212122111111111111111111111111111", "positions_angstrom": [[0.914, 0.873, 14.965], [1.394, 6.51, 7.725], [8.62, 4.161, 5.468], [0.53, 6.665, 11.279], [8.257, 10.079, 9.008], [5.277, 7.773, 5.94], [3.845, 8.242, 6.508], [9.301, 0.424, 6.906], [5.295, 8.37, 10.362], [4.896, 7.31, 9.218], [1.675, 0.043, 9.093], [8.517, 4.153, 8.596], [9.757, 8.275, 7.639], [2.667, 0.768, 8.056], [7.678, 0.876, 9.807], [8.537, 5.267, 11.656], [4.899, 7.356, 15.536], [6.628, 7.547, 6.794], [4.307, 5.961, 9.914], [2.524, 0.715, 14.794], [4.553, 2.163, 10.45], [10.363, 0.651, 16.184], [4.367, 3.67, 6.51], [4.88, 8.717, 11.888], [5.415, 10.241, 12.111], [10.154, 5.386, 11.77], [7.269, 7.597, 13.379], [0.463, 7.913, 12.325], [2.022, 5.938, 6.343], [6.277, 7.185, 8.36], [6.781, 2.098, 9.4], [3.202, 4.806, 6.376], [3.911, 0.792, 7.046], [8.727, 9.536, 7.557], [7.959, 4.187, 12.765], [3.847, 7.892, 8.111], [6.951, 0.048, 12.639], [3.892, 2.138, 6.088], [4.679, 3.568, 8.1], [0.535, 7.675, 8.446], [0.061, 2.708, 6.637], [7.956, 6.712, 12.127], [7.195, 4.681, 6.138], [7.486, 8.92, 6.726], [1.434, 8.998, 8.69], [0.747, 5.16, 5.626], [6.789, 1.053, 13.855], [3.81, 9.864, 6.265], [10.464, 7.095, 9.832], [7.818, 0.721, 11.364], [9.158, 1.696, 16.074], [6.658, 6.011, 14.167], [7.202, 4.192, 7.676], [10.064, 4.243, 6.287], [7.683, 9.136, 12.846], [3.348, 5.321, 11.117], [5.148, 2.332, 9.028], [7.341, 6.294, 6.077], [0.371, 0.977, 8.892], [7.134, 4.445, 14.146], [2.098, 0.27, 10.604], [2.702, 7.331, 5.753], [9.688, 4.899, 7.739], [8.979, 2.593, 8.712], [5.714, 4.137, 5.66], [2.1, 6.36, 11.248], [2.636, 3.922, 10.915], [8.255, 4.754, 10.1], [9.943, 1.676, 7.761], [5.611, 7.753, 13.013], [5.21, 1.019, 8.042], [2.842, 6.629, 14.081], [10.024, 0.876, 24.532], [9.87, 1.897, 20.507], [0.715, 0.962, 17.531], [1.275, 3.269, 22.516], [3.027, 4.686, 22.998], [1.275, 2.023, 24.104], [8.281, 7.268, 24.107], [10.25, 5.61, 18.771], [6.527, 4.687, 22.997], [8.29, 3.213, 20.2], [3.09, 7.192, 20.392], [8.501, 7.959, 20.415], [9.734, 7.12, 17.342], [2.902, 0.852, 18.211], [6.476, 4.586, 20.852], [8.286, 8.517, 22.525], [4.484, 4.739, 18.844], [1.276, 5.796, 22.717], [10.028, 9.932, 23.01], [1.278, 8.518, 22.524], [1.162, 3.091, 20.481], [1.109, 9.258, 18.721], [10.031, 8.564, 24.487], [3.026, 8.566, 24.48], [8.276, 2.021, 24.102], [3.024, 3.319, 24.472], [10.446, 7.09, 20.197], [6.407, 5.854, 19.012], [10.025, 3.317, 24.478], [4.776, 0.548, 22.713], [10.04, 9.602, 20.889], [8.487, 9.148, 18.806], [6.471, 7.341, 20.439], [3.069, 9.711, 20.93], [4.675, 8.468, 20.359], [1.051, 8.105, 16.932], [4.778, 5.8, 22.709], [3.036, 3.864, 20.947], [6.524, 3.318, 24.468], [1.683, 1.303, 19.737], [3.024, 9.934, 23.006], [6.31, 0.623, 19.125], [3.031, 6.124, 24.526], [6.605, 2.037, 20.547], [8.278, 0.544, 22.718], [10.009, 4.412, 20.797], [9.398, 3.784, 18.214], [1.438, 4.441, 19.003], [3.026, 0.878, 24.528], [8.272, 1.398, 18.67], [1.274, 0.546, 22.719], [4.774, 3.274, 22.514], [6.526, 9.935, 23.006], [6.344, 9.889, 20.71], [6.528, 6.124, 24.525], [4.573, 9.858, 18.638], [8.282, 3.269, 22.516], [8.279, 5.797, 22.714], [10.084, 0.315, 19.246], [4.898, 3.316, 20.4], [4.775, 2.024, 24.098], [4.779, 7.27, 24.104], [10.027, 6.122, 24.53], [10.028, 4.684, 23.002], [4.844, 7.276, 18.473], [1.278, 7.269, 24.108], [2.979, 8.85, 16.877], [6.529, 8.566, 24.478], [5.596, 3.888, 14.288], [4.777, 8.522, 22.522], [6.524, 0.877, 24.526], [1.536, 8.346, 20.492], [1.987, 8.158, 13.45], [8.007, 2.862, 17.081], [6.996, 3.878, 18.515], [2.89, 1.953, 11.62], [4.264, 5.308, 12.491], [4.514, 1.737, 19.175], [1.672, 6.241, 17.457], [5.253, 1.863, 15.065], [6.514, 9.414, 16.894], [4.555, 5.818, 14.348], [7.107, 6.832, 17.335], [0.906, 8.158, 15.002], [3.79, 4.943, 15.933], [6.384, 1.86, 16.952], [2.747, 9.794, 14.095], [9.792, 9.634, 16.468], [4.801, 8.444, 17.038], [3.326, 8.505, 12.061], [2.816, 2.872, 17.533], [7.979, 7.886, 14.916], [2.977, 4.682, 17.686], [3.458, 0.805, 16.142], [7.868, 3.978, 15.513], [8.37, 6.071, 19.499], [3.228, 1.825, 13.838], [8.159, 8.252, 16.749]]}, "structure_after_r2SCAN": {"cell_angstrom": [10.5, 10.5, 30.0], "elements": "O O O Si O O Si O O Si Si Si O O Si Si O Si O Si O Si Si Si O O Si O Si O O O Si Si O O Si O O Si O O Si O O O O O O O O O O Si O Si Si O O Si O O O O O O O O Si O O O O O O O Hf Hf Hf Hf Hf Hf O Hf O Hf O O O O Hf O Hf O O O Hf O O Hf O O O O O O Hf Hf O O O O Hf Hf O O O O O O O O O O Hf O O O O O Hf Hf Hf Hf O Hf O Hf O O O O O Hf Ta Ta O Gd O O O Gd O Ta O O O O O O Ta O O O Ta O O O O Ta", "tags": "10010000100000111011110111110010001010000100001011110011000110000111010121122221211111121222112222112211111121212121211121222121221122221212122111111111111111111111111111", "positions_angstrom": [[0.882, 1.123, 14.838], [1.394, 6.51, 7.725], [8.62, 4.161, 5.468], [0.529, 6.703, 11.262], [8.257, 10.079, 9.008], [5.277, 7.773, 5.94], [3.845, 8.242, 6.508], [9.301, 0.424, 6.906], [5.342, 8.405, 10.302], [4.896, 7.31, 9.218], [1.675, 0.043, 9.093], [8.517, 4.153, 8.596], [9.757, 8.275, 7.639], [2.667, 0.768, 8.056], [7.722, 0.92, 9.784], [8.562, 5.298, 11.618], [5.06, 7.376, 15.462], [6.628, 7.547, 6.794], [4.306, 5.969, 9.892], [2.485, 0.94, 14.697], [4.546, 2.198, 10.454], [10.33, 0.88, 16.044], [4.367, 3.67, 6.51], [4.932, 8.818, 11.804], [5.491, 10.333, 12.005], [10.174, 5.425, 11.784], [7.304, 7.645, 13.264], [0.451, 7.992, 12.249], [2.022, 5.938, 6.343], [6.277, 7.185, 8.36], [6.777, 2.115, 9.385], [3.202, 4.806, 6.376], [3.911, 0.792, 7.046], [8.727, 9.536, 7.557], [7.982, 4.226, 12.717], [3.847, 7.892, 8.111], [7.022, 0.115, 12.571], [3.892, 2.138, 6.088], [4.679, 3.568, 8.1], [0.535, 7.675, 8.446], [0.061, 2.708, 6.637], [7.977, 6.761, 12.004], [7.195, 4.681, 6.138], [7.486, 8.92, 6.726], [1.434, 8.998, 8.69], [0.747, 5.16, 5.626], [6.848, 1.061, 13.834], [3.81, 9.864, 6.265], [10.441, 7.081, 9.81], [7.917, 0.825, 11.34], [9.108, 1.897, 15.896], [6.68, 6.09, 14.011], [7.202, 4.192, 7.676], [10.064, 4.243, 6.287], [7.725, 9.179, 12.712], [3.309, 5.343, 11.058], [5.148, 2.332, 9.028], [7.341, 6.294, 6.077], [0.371, 0.977, 8.892], [7.14, 4.529, 14.073], [2.091, 0.277, 10.602], [2.702, 7.331, 5.753], [9.688, 4.899, 7.739], [8.979, 2.593, 8.712], [5.714, 4.137, 5.66], [2.1, 6.424, 11.209], [2.565, 3.97, 10.786], [8.28, 4.757, 10.083], [9.943, 1.676, 7.761], [5.633, 7.838, 12.931], [5.21, 1.019, 8.042], [2.936, 6.906, 13.983], [10.091, 1.132, 24.355], [9.894, 2.156, 20.374], [0.656, 1.221, 17.4], [1.342, 3.525, 22.339], [3.094, 4.942, 22.82], [1.341, 2.279, 23.927], [8.347, 7.524, 23.93], [10.317, 5.833, 18.61], [6.594, 4.943, 22.82], [8.332, 3.478, 20.085], [3.149, 7.458, 20.308], [8.59, 8.182, 20.246], [9.813, 7.33, 17.179], [2.923, 0.997, 18.147], [6.52, 4.836, 20.711], [8.353, 8.773, 22.348], [4.536, 4.922, 18.655], [1.343, 6.052, 22.54], [10.094, 10.188, 22.833], [1.345, 8.774, 22.347], [1.198, 3.309, 20.336], [1.318, 9.548, 18.51], [10.097, 8.82, 24.31], [3.093, 8.822, 24.303], [8.343, 2.277, 23.925], [3.091, 3.575, 24.295], [10.555, 7.347, 19.971], [6.476, 6.087, 18.915], [10.092, 3.573, 24.3], [4.842, 0.804, 22.536], [10.133, 9.832, 20.716], [8.565, 9.356, 18.654], [6.574, 7.59, 20.318], [3.148, 9.984, 20.735], [4.757, 8.703, 20.215], [1.184, 8.285, 16.819], [4.845, 6.056, 22.532], [3.081, 4.1, 20.761], [6.59, 3.574, 24.291], [1.658, 1.511, 19.601], [3.091, 10.19, 22.829], [6.332, 0.879, 18.984], [3.098, 6.38, 24.348], [6.655, 2.296, 20.384], [8.345, 0.8, 22.541], [10.085, 4.668, 20.642], [9.42, 4.0, 18.089], [1.437, 4.556, 18.793], [3.092, 1.134, 24.351], [8.32, 1.603, 18.546], [1.34, 0.802, 22.542], [4.84, 3.53, 22.337], [6.592, 10.191, 22.829], [6.372, 10.141, 20.561], [6.594, 6.38, 24.348], [4.669, 10.041, 18.437], [8.348, 3.525, 22.339], [8.345, 6.053, 22.536], [10.131, 0.593, 19.117], [4.942, 3.54, 20.236], [4.841, 2.28, 23.921], [4.846, 7.526, 23.927], [10.093, 6.378, 24.353], [10.094, 4.94, 22.825], [4.896, 7.454, 18.441], [1.344, 7.525, 23.931], [3.143, 8.805, 16.644], [6.596, 8.822, 24.3], [5.624, 3.953, 14.235], [4.844, 8.778, 22.344], [6.59, 1.133, 24.349], [1.616, 8.614, 20.331], [1.999, 8.381, 13.308], [8.047, 3.059, 17.015], [7.029, 4.117, 18.426], [2.836, 2.02, 11.616], [4.2, 5.306, 12.436], [4.504, 1.894, 19.14], [1.699, 6.418, 17.372], [5.287, 1.908, 15.023], [6.606, 9.637, 16.616], [4.566, 5.928, 14.242], [7.108, 7.129, 17.256], [0.989, 8.436, 14.905], [3.726, 5.061, 15.768], [6.376, 2.066, 16.953], [2.674, 10.142, 13.762], [9.802, 9.847, 16.29], [4.974, 8.534, 16.918], [3.373, 8.612, 11.938], [2.907, 2.98, 17.426], [8.077, 7.938, 14.767], [3.0, 4.81, 17.549], [3.364, 0.841, 16.077], [7.888, 4.187, 15.462], [8.446, 6.302, 19.338], [3.241, 2.114, 13.869], [8.248, 8.47, 16.565]]}, "run_times": ["melt and quench of 2 cells with the learned potential PET-MAD, 64 runs (170 atoms): 2,797 to 6,468 s each on 4 vCPUs (AMD EPYC, Intel Xeon).", "r²SCAN relaxation in VASP, 127 runs (170 atoms): 1,144 to 11,300 s each on 16 vCPUs (AMD EPYC, Intel Xeon).", "HSE06 single point in VASP, 4 runs (170 atoms): 1,618 to 2,633 s each on 16 vCPUs (AMD EPYC)."]}